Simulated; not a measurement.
{"formula": "Zr4Ti2Sn3C3", "space_group": "C2/c", "property": "orbital make-up of the electronic states", "method": {"name": "r²SCAN, with Löwdin's projections of the states", "program": "our DFT code", "known_error": "In our tests on 61 crystals, our DFT code and VASP agreed within 0.05 eV on a centre and 1 point on a share nine times in ten, but another choice of orbitals often changes a share by 10 to 60% of itself, and typically moves a centre by 0.1 eV, or by 0.3 for an early metal's d and 0.7 for a metal's p."}, "notes": ["Our DFT code projects the states on free atoms' orbitals, made orthogonal by Löwdin's method, and our own script averages over energy, so counts and shares are approximate.", "A shell's centre is the mean energy of the middle 80% of its filled states, over all its element's atoms, and its marks are the means around their 10% and 90% points. Its count includes its share of the bonds, so a formally empty shell has one too.", "Energies are from the Fermi level, and states are counted down to −17 eV. A shell may have gaps between its marks, so its centre is a mean and needn't be a level. Weight in a distant band can pull a mark far out, and the centre too.", "Densities of states are of both spins, and are converged to about 5%, except beside narrow peaks and in dips. Those at the Fermi level are averaged over about 0.1 eV, so beside a steep edge they take in its tail.", "The rest of the states lies in shells that aren't named, such as most elements' outer s, or in no orbital, as between the atoms. Most metals' empty p shells aren't projected on, so their neighbours' counts and shares take in part of that weight.", "These states are calculated without spin–orbit coupling, which would split Sn 5p."], "structure": {"cell": {"a": 9.951, "b": 5.743, "c": 14.688, "beta": 103.01}, "sites": [["Zr", "8f", 0.1124, 0.0821, 0.0867], ["Zr", "8f", 0.2205, 0.0836, 0.4132], ["Ti", "8f", 0.0579, 0.4165, 0.9224], ["Sn", "4e", 0, 0.895, 0.25], ["Sn", "8f", 0.1558, 0.4278, 0.2496], ["C", "4c", 0.25, 0.25, 0], ["C", "8f", 0.0805, 0.2586, 0.5]], "relaxed_in": "r²SCAN", "starting_structure": "a calculated one from the Open Quantum Materials Database"}, "values": {"filled_shells": {"Zr 4d": {"electrons_per_atom": 3.0, "centre_eV": -2.93, "lower_mark_eV": null, "upper_mark_eV": -0.7}, "Ti 3d": {"electrons_per_atom": 2.8, "centre_eV": -2.42, "lower_mark_eV": -6.1, "upper_mark_eV": -0.5}, "Sn 5s": {"electrons_per_atom": 1.4, "centre_eV": -7.73, "lower_mark_eV": -10.2, "upper_mark_eV": -3.6}, "Sn 5p": {"electrons_per_atom": 2.8, "centre_eV": -3.19, "lower_mark_eV": null, "upper_mark_eV": -1.4}, "C 2p": {"electrons_per_atom": 3.3, "centre_eV": -3.56, "lower_mark_eV": -4.8, "upper_mark_eV": -2.6}}, "states_at_the_fermi_level_per_eV_per_atom": 0.39, "mean_states_per_eV_per_atom_in_ranges_from_the_fermi_level": {"−1.5 to 0 eV": 0.33, "−0.3 to 0 eV": 0.33, "0 to 0.3 eV": 0.46, "0 to 1.5 eV": 0.58}, "shares_at_the_fermi_level_percent": {"Zr 4d": 45, "Ti 3d": 31, "Sn 5p": 14, "C 2p": 3, "Sn 5s": 1, "the rest": 4}, "states_at_the_fermi_level_per_eV_per_atom_of_its_element": {"Zr 4d": 0.53, "Ti 3d": 0.73, "Sn 5s": 0.022, "Sn 5p": 0.22, "C 2p": 0.054}}, "ground_state": {"method": "r²SCAN", "program": "our DFT code", "energy_above_hull_meV_per_atom": 24, "magnetic_order": "none"}, "notes_on_the_results": {"notes": ["Part of Zr 4d lies far down, among the s bands, which pull its lower mark down to −7.8 eV, so that isn't given as a value.", "Part of Sn 5p lies far down, among the s bands, which pull its lower mark down to −7.3 eV, so that isn't given as a value.", "Within 1.5 eV of the Fermi level the density of states, per eV and atom and averaged over about 0.1 eV, is highest (0.77) at the upper end of that range. Within 1.5 eV of the Fermi level it is lowest (0.27) at −0.90 eV."]}, "run_times": {"this_property": ["Our DFT code, r²SCAN single point with density of states (24 atoms, 192 k-points, 980-point k-mesh for the density of states): 1.7 min on 16 vCPUs (AMD EPYC)."]}}